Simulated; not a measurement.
{"formula": "BaSr3S4", "space_group": "P4/mmm", "property": "band gap under pressure", "method": {"name": "r²SCAN+rVV10, from cells of slightly less and more volume with the shape and atoms relaxed, at 0 K", "program": "dft", "known_error": "In our tests of r²SCAN on nine mostly stiff crystals without moments, the gap's dE/d ln V was on average 1.0 eV from the measured one and its dE/dP 7 meV per GPa, though a soft crystal's error per GPa can be many times that."}, "notes": ["The remaining notes are on the crystal's structure and ground state.", "The gap in r²SCAN+rVV10 is typically 20 to 30% too narrow, by our tests."], "caution": "The crystal's structure or ground state is in some doubt; see the notes after the results.", "values": {"gap_slope_with_pressure_meV_per_GPa": -40.0, "gap_slope_with_log_volume_eV": 2.07, "least_direct_gap_slope_with_log_volume_eV": 2.07, "hydrostatic_bulk_modulus_GPa": 51.8}, "structure": {"cell": {"a": 4.333, "c": 12.228}, "sites": [["Ba", "1a", 0, 0, 0], ["Sr", "1b", 0, 0, 0.5], ["Sr", "2h", 0.5, 0.5, 0.2544], ["S", "1c", 0.5, 0.5, 0], ["S", "1d", 0.5, 0.5, 0.5], ["S", "2g", 0, 0, 0.2568]], "relaxed_in": "r²SCAN+rVV10", "starting_structure": "a calculated one from the Open Quantum Materials Database"}, "ground_state": {"method": "r²SCAN+rVV10", "program": "dft", "energy_above_hull_meV_per_atom": 23, "band_gap_eV": 2.66, "magnetic_order": "none"}, "notes_on_the_results": {"notes": ["With 2% less and more volume (steps of 0.02 in ln V), and the shape and atoms relaxed, the pressure changes by +1.08 and −0.99 GPa, which is a bulk modulus of 51.8 GPa. Each 1% of volume changes a by 0.33% and c by 0.34%.", "The r²SCAN+rVV10 gap changes by −42 meV when squeezed and by +40 meV when stretched, so dE/d ln V is 2.07 eV and dE/dP is −40.0 meV per GPa.", "The gap stays direct, so the least direct gap has nearly the same slope.", "The remaining notes are on the crystal's structure and ground state.", "Another structure of this formula, one from Alexandria in space group Cmmm, lies 7 meV per atom below the crystal."]}, "run_times": {"this_property": ["r²SCAN+rVV10 relaxation in a fixed cell, 5 runs (8 atoms, 243 k-points): from 5 s (1 step) to 10 s (4 steps) on 16 vCPUs (AMD EPYC), summing to 35 s.", "r²SCAN+rVV10 single point with band energies, 3 runs (8 atoms, bands at 30 k-points): from 8 s (50 k-points) to 8 s (36 k-points) on 4 vCPUs (AMD EPYC), summing to 24 s.", "Together these used 11 vCPU-minutes."]}}